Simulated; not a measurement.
{"formula": "Ag2SO4", "space_group": "Fddd", "property": "self-trapping of a carrier as a small polaron", "of": {"carrier": "electron"}, "method": {"name": "r²SCAN supercell at one k-point, searched from several distortions in PBEsol, with the carrier's self-interaction avoided by taking its energy from an orbital of the distorted, neutral cell and its forces from a run with a twentieth of it", "program": "VASP 6.6.1, with our DFT code for the permittivities", "known_error": "In 34 cases in oxides and halides, of which only three were free holes, it agreed with measurement on whether a carrier traps itself."}, "notes": ["A starting distortion around a single atom was calculated for Ag, and for no other element.", "The remaining notes are on the crystal's structure and ground state.", "r²SCAN puts Cu's and Ag's filled d levels too high, so such a compound's gap is typically 0.8 to 1.5 eV too narrow, and can close."], "caution": "The crystal's structure or ground state is in some doubt; see the notes after the results.", "structure": {"origin_choice": 2, "cell": {"a": 5.573, "b": 10.963, "c": 12.541}, "sites": [["Ag", "16f", 0.125, 0.4263, 0.125], ["S", "8a", 0.125, 0.125, 0.125], ["O", "32h", 0.0267, 0.2955, 0.4436]], "relaxed_in": "r²SCAN", "starting_structure": "a measured one from the Crystallography Open Database"}, "values": {"trapping_energy_eV": 0.0}, "ground_state": {"method": "r²SCAN", "program": "our DFT code", "energy_above_hull_meV_per_atom": 0, "magnetic_order": "none"}, "notes_on_the_results": {"notes": ["The supercell has 56 atoms, and its images lie 10.0 Å apart. In that cell, at one mean-value k-point, away from Γ, VASP relaxed two starting distortions with PBEsol, in which none bound the electron, and then the likeliest of them with r²SCAN. In r²SCAN, at that k-point, the undistorted cell's lowest empty orbital is 64% on Ag and 32% on O, counting only what lies within spheres about the atoms, which would miss much of it if it is s-like.", "No self-trapped electron was found. From the likeliest starting structure it spread too far to count as localised in both functionals, even when the forces that it exerts on the atoms were artificially increased. So the trapping energy is given as 0. A large polaron, wider than the cell, isn't ruled out.", "The remaining notes are on the crystal's structure and ground state.", "Its cell's b ends 7% longer than in the measured structure from which it began, which is beyond the usual error."]}, "run_times": {"this_property": ["Our DFT code, r²SCAN single point (14 atoms, 4×4×4 k-mesh): 10 s on 4 vCPUs (AMD EPYC).", "Our DFT code, r²SCAN DFPT Γ-point phonons, permittivity and Born charges with their ground state (14 atoms, 96 k-points, further k-points of its own for the field's response): 38 s on 16 vCPUs (AMD EPYC)."]}}